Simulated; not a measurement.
{"formula": "Rb5Te3", "space_group": "I4/m", "property": "spin–orbit splittings at the band edges", "method": {"name": "r²SCAN with spin–orbit coupling", "program": "dft", "known_error": "In our tests on 11 semiconductors with no atom heavier than tellurium, r²SCAN's split-off energies were typically 5% under the measured ones (in Carrier and Wei, arXiv:cond-mat/0403409), while its gaps are usually too narrow, and its spin splittings have had only one test against measurement (Sakano et al., arXiv:1205.3005)."}, "notes": ["The bands, and so the gap, were made self-consistent with spin–orbit coupling, with no atom moved.", "The crystal has an inversion, which with time reversal keeps every level twofold, so no band's spins are split.", "Coordinates of k are in the reciprocal axes of the conventional cell.", "The remaining notes are on the crystal's structure and ground state.", "Without spin–orbit coupling, a narrow gap in r²SCAN+rVV10 of a compound of Sb, Te, Hg or Tl can be too wide as well as too narrow.", "With spin–orbit coupling a gap in r²SCAN+rVV10 is usually too narrow, so it needn't be nearer the real one than the gap without."], "structure": {"cell": {"a": 14.204, "c": 6.62}, "sites": [["Rb", "4d", 0, 0.5, 0.25], ["Rb", "8h", 0.0879, 0.2182, 0], ["Rb", "8h", 0.2744, 0.4089, 0], ["Te", "4e", 0, 0, 0.2877], ["Te", "8h", 0.156, 0.6564, 0]], "relaxed_in": "r²SCAN+rVV10", "starting_structure": "a guess, made by putting other elements into another crystal's structure, and relaxing or resizing it with learned potentials"}, "values": {"r²SCAN_gap_without_the_coupling_eV": 0.56, "r²SCAN_gap_with_the_coupling_eV": 0.45, "valence_top_at": "zone-boundary point k = (1, 0, 0)", "conduction_bottom_at": "near k = (0.17, 0, 0.5)", "valence_spin_splitting_meV": 0, "valence_spin_splitting_coefficient_α_eV_Å": 0, "conduction_spin_splitting_meV": 0, "conduction_spin_splitting_coefficient_α_eV_Å": 0}, "ground_state": {"method": "r²SCAN+rVV10", "program": "dft", "energy_above_hull_meV_per_atom": 0, "magnetic_order": "none"}, "notes_on_the_results": {"notes": ["Without the coupling, the valence edge at the zone-boundary point k = (1, 0, 0) has three levels within 139 meV. With it, the second pair of levels there lies 131 meV lower than the first, and the third 361 meV lower. The closest fit to one threefold level has a split-off energy of 275 meV. That doesn't count as a value, since without the coupling another level lies only 125 meV beyond them, and may be among those pairs.", "Without the coupling, the conduction edge isn't a threefold level that lies clear of the other bands, so it gets no split-off energy."]}, "run_times": {"this_property": ["r²SCAN single point, 2 runs (16 atoms): 28 s (81 k-points) and 29 s (24 k-points) on 4 vCPUs (Intel Xeon).", "r²SCAN single point with band energies, 2 runs (16 atoms, 45 k-points): 8 s (bands at 38 k-points) and 13 s (bands at 39 k-points) on 16 vCPUs (AMD EPYC).", "r²SCAN+SOC single point with band energies (16 atoms, 24 k-points, with a search for the band edges over many further k-points): 27 s on 16 vCPUs (Intel Xeon).", "Together these used 17 vCPU-minutes."]}}